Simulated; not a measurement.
{"formula": "K3NaU3S8", "space_group": "R-3m", "property": "electric field gradients and quadrupole couplings", "method": {"name": "r²SCAN+rVV10", "program": "dft", "known_error": "In our tests on 74 crystals, none a known magnet or with a U, 83 quadrupole couplings lay typically 10% from the measured ones, but small ones can be far off, and in four salts with nearly degenerate d orbitals Fe's Mössbauer splittings were mostly 1.6 to 3 times too large."}, "notes": ["The gradients are for atoms at rest. Vzz is the tensor's principal value of largest size. A coupling is the size of eQVzz/h, for the isotope's tabulated quadrupole moment Q (Stone, IAEA, INDC(NDS)-0833, 2021). A site's number counts its element's sites in the structure's order.", "Spin–orbit coupling is left out, which can move the gradients at and beside U. In our tests it moved some heavy elements' by next to nothing, and Bi's in Bi₂Se₃ by over half.", "The gradients are those of the magnetic state, whose order, uneven filling of the orbitals or slight distortion can give a site a gradient or an asymmetry that the structure's symmetry forbids. Where it makes a site's atoms differ, the largest is given. An NQR line leaves out the hyperfine field of that order, which would split it.", "The remaining notes are on the crystal's structure and ground state.", "A partly filled 5f shell has several states in r²SCAN, and a calculation can end in one that is up to 0.1 eV per atom above the lowest, with another gap and another ranking of the magnetic orders.", "The ground state's moments on uranium are the spins alone, without the orbital moments that spin–orbit coupling brings. The real moments on uranium, and their order, may be quite different, or they may vanish.", "r²SCAN puts the filled 5f levels of uranium too high and the empty ones too low, so the real gap may be much wider than r²SCAN's.", "r²SCAN+rVV10 can choose the wrong magnetic order, or give one to a crystal that really has none."], "caution": "Some of these results are doubtful; see the notes after them.", "structure": {"cell": {"a": 8.104, "c": 21.638}, "sites": [["K", "9d", 0.5, 0, 0.5], ["Na", "3a", 0, 0, 0], ["U", "9e", 0.5, 0, 0], ["S", "6c", 0, 0, 0.2642], ["S", "18h", 0.1562, 0.8438, 0.6001]], "relaxed_in": "r²SCAN+rVV10", "starting_structure": "a calculated one from the Alexandria database"}, "values": {"sites": {"K": {"Vzz_1e21_V_per_m2": -1.46, "asymmetry": 0.73, "isotope": "39K", "quadrupole_coupling_size_MHz": 2.13, "highest_NQR_line_MHz": 1.16}, "Na": {"Vzz_1e21_V_per_m2": 0.43, "asymmetry": 0.0, "Vzz_axis": "along c", "isotope": "23Na", "quadrupole_coupling_size_MHz": 1.08, "highest_NQR_line_MHz": 0.542}, "U": {"Vzz_1e21_V_per_m2": null}, "S1": {"Vzz_1e21_V_per_m2": -0.64, "asymmetry": 0.0, "isotope": "33S", "quadrupole_coupling_size_MHz": 1.07, "highest_NQR_line_MHz": 0.536}, "S2": {"Vzz_1e21_V_per_m2": -1.0, "asymmetry": 0.71, "isotope": "33S", "quadrupole_coupling_size_MHz": 1.67, "highest_NQR_line_MHz": 0.903}}}, "ground_state": {"method": "r²SCAN+rVV10", "program": "dft", "energy_above_hull_meV_per_atom": 39, "magnetic_order": "ferromagnetic", "kind_of_order_is_decided_in_this_method": false}, "notes_on_the_results": {"notes": ["In 10²¹ V/m², Vzz comes out as −9.56 (asymmetry 0.99) at U. That isn't given as a value, since the f shell may be partly filled, and this calculation can't be relied on for which of its orbitals are filled.", "Where the asymmetry is near 1, Vzz's sign and axis say little.", "The remaining notes are on the crystal's structure and ground state.", "The magnetic order is undecided, since the lowest states are too close to rank with confidence."]}, "run_times": {"this_property": ["r²SCAN+rVV10 single point with electric field gradients (15 atoms, 100 k-points, spin-polarised): 58 s on 16 vCPUs (Intel Xeon)."]}}